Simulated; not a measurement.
{"formula": "Ba2SrCaPd", "space_group": "P4/mmm", "property": "relaxed structure and formation energy", "method": {"name": "r²SCAN", "program": "dft", "known_error": "On alloys and other crystals with few anions or none in our tests, it missed measured formation enthalpies by 0.05 eV per atom and volumes by 1.5% on average. Its competing phases and elements may have used any of our builds. Put on one zero, their energies agreed within 0.13 meV per atom in nine of ten, but about one magnetic run in fifty ended in another state."}, "notes": ["A learned potential took the relaxation's first steps, and DFT finished it. No distortion of lower symmetry was looked for, except any that an order of spins or orbitals brings, so the crystal may be unstable against one.", "The hull is built from a list of measured and predicted phases of these elements, in the same method. Most of those were relaxed by a learned potential and then loosely by DFT, which in a few left the potential's cell as it was.", "In our tests the cohesive energies of 22 transition metals missed by 0.4 eV per atom on average, and a compound carries its elements' errors in proportion.", "The states at the Fermi level are averaged over about 0.1 eV.", "Our list of phases has no other structure of this formula, so none was compared."], "values": {"formation_energy_eV_per_atom": -0.265, "energy_above_hull_meV_per_atom": 52, "cohesive_energy_eV_per_atom": 2.68, "band_gap_eV": 0.0, "states_at_fermi_level_per_eV_per_atom": 0.78, "unenhanced_sommerfeld_coefficient_mJ_per_K2_per_mol_of_atoms": 1.85, "density_g_per_cm3": 3.58, "volume_Å3_per_atom": 47.18, "magnetic_order": "none", "dimensions_of_bonding": 3, "is_polar": false, "nearest_neighbours_Å": {"Ca–Pd": 2.95, "Ba–Pd": 3.16, "Ba–Sr": 4.32}, "neighbours": {"Ba": "2 Pd at 3.16 Å (180° apart), 4 Sr at 4.32 Å and 4 Ca at 4.32 Å", "Sr": "8 Ba at 4.32 Å and 4 Ca at 4.47 Å [cuboctahedron]", "Ca": "2 Pd at 2.95 Å (180° apart), 8 Ba at 4.32 Å and 4 Sr at 4.47 Å", "Pd": "2 Ca at 2.95 Å and 4 Ba at 3.16 Å"}, "lowest_mixture_of_other_formulas": [{"formula": "Ba2SrPd", "space_group": "Immm", "share_of_atoms": 0.412, "formation_energy_eV_per_atom": -0.367, "structure_is_from": "Alexandria"}, {"formula": "Ca7Pd3", "space_group": "Pnma", "share_of_atoms": 0.286, "formation_energy_eV_per_atom": -0.503, "structure_is_by_analogy": true}, {"formula": "Ba13Sr2", "space_group": "P-1", "share_of_atoms": 0.224, "formation_energy_eV_per_atom": -0.022, "structure_is_from": "Alexandria"}, {"formula": "Sr6Pd", "space_group": "Pnma", "share_of_atoms": 0.078, "formation_energy_eV_per_atom": -0.217, "structure_is_from": "Alexandria"}], "energy_above_that_mixture_meV_per_atom": 52}, "structure": {"cell": {"a": 6.323, "c": 5.901}, "sites": [["Ba", "2e", 0, 0.5, 0.5], ["Sr", "1a", 0, 0, 0], ["Ca", "1c", 0.5, 0.5, 0], ["Pd", "1d", 0.5, 0.5, 0.5]], "relaxed_in": "r²SCAN", "before_relaxation": {"source": "a calculated one from the Alexandria database", "space_group": "P4/mmm", "cell": {"a": 6.349, "c": 5.872}, "sites": [["Ba", "2e", 0, 0.5, 0.5], ["Sr", "1a", 0, 0, 0], ["Ca", "1c", 0.5, 0.5, 0], ["Pd", "1d", 0.5, 0.5, 0.5]]}}, "notes_on_the_results": {"notes": ["The formation energy is relative to bcc Ba, fcc Sr (ferromagnetic in r²SCAN, unlike the real metal; the moments lower that metal by about 8 meV per Sr atom), fcc Ca and fcc Pd (ferromagnetic in r²SCAN, unlike the real metal; the moments lower that metal by about 10 meV per Pd atom).", "No lower state came from starting with parallel or opposed spins."]}, "run_times": {"relaxation_and_ground_state": ["The learned potential PET-MAD, first guess at the structure, which DFT may not use (5 atoms): 20 s on 4 vCPUs (AMD EPYC).", "r²SCAN single point, 8 runs: from 6 s (5 atoms, 128 k-points, light settings) to 35 s (10 atoms, 64 k-points, spin-polarised, light settings) on 4 vCPUs (AMD EPYC), summing to 2.3 min.", "r²SCAN relaxation (5 atoms, 180 k-points, 5 steps): 17 s on 4 vCPUs (AMD EPYC).", "r²SCAN relaxation (5 atoms, 360 k-points, 4 steps): 9 s on 16 vCPUs (AMD EPYC).", "r²SCAN single point with band energies (5 atoms, 200 k-points, bands at 100 k-points): 12 s on 4 vCPUs (AMD EPYC).", "Together these used 15 vCPU-minutes."]}}